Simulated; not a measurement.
{"formula": "BaAg2GeSeS3", "space_group": "Cm", "property": "Pockels effect", "method": {"name": "r²SCAN perturbation theory for χ⁽²⁾, the Raman tensors and the Born charges, and r²SCAN+rVV10 finite displacements for the vibrations at Γ, in a clamped cell at 0 K and at low optical frequency", "program": "The DFT code, with our own scripts for combining those by Veithen, Gonze and Ghosez's formula", "known_error": "In our tests of χ⁽²⁾, from which the electrons' part follows, on CdTe, ZnGeP₂, GaAs and ZnO, whose gaps in r²SCAN are under 1.5 eV, the largest entries were 1.2, 1.2, 1.35 and 3.2 times those measured with infrared light (ZnO's by Zu et al., arXiv:2304.14532), and a smaller entry was far rougher."}, "notes": ["The electrons' response keeps r²SCAN's own gap, which is about 0.9 eV on its k-mesh, though a mesh can miss the band edges. The electrons' part of r doesn't rest on the vibrations, and is given for its own best directions.", "Here x lies along a, and z is normal to a and b.", "The remaining notes are on the crystal's structure and ground state.", "r²SCAN+rVV10 puts Cu's and Ag's filled d levels too high, so such a compound's gap is typically 0.6 to 1.1 eV too narrow, and can close."], "structure": {"cell": {"a": 8.077, "b": 9.672, "c": 6.331, "beta": 129.19}, "sites": [["Ag", "4b", 0, 0.2428, 0], ["Ba", "2a", 0.5018, 0, 0.487], ["Ge", "2a", 0.0178, 0, 0.51], ["Se", "2a", 0.6597, 0, 0.1103], ["S", "2a", 0.0416, 0, 0.8787], ["S", "4b", 0.1689, 0.1897, 0.5043]], "relaxed_in": "r²SCAN+rVV10", "starting_structure": "a calculated one from the Open Quantum Materials Database"}, "values": {"largest_r_pm_per_V": null, "largest_n3r_pm_per_V": null, "largest_n3r_over_the_permittivity_along_the_field_pm_per_V": null, "largest_electrons_part_pm_per_V": 1.35, "refractive_indices_for_light_polarised": {"at θ = 87° from z and φ = 180° from x": 2.358, "along b": 2.584, "at θ = 3° from z and φ = 0° from x": 2.611}}, "ground_state": {"method": "r²SCAN+rVV10", "program": "dft", "energy_above_hull_meV_per_atom": 5, "magnetic_order": "none"}, "notes_on_the_results": {"notes": ["No r is given. A polar vibration, at 16i cm⁻¹, is too near zero to tell whether the crystal would distort, since for such a vibration a real frequency under 20 cm⁻¹ can't be told from an imaginary one. That vibration's kinetic energy is 99% Ag."]}, "run_times": {"this_property": ["r²SCAN DFPT Raman tensors and χ⁽²⁾ with their ground state (8 atoms, 4×4×4 k-mesh, 7×7×7 k-mesh for the density and further k-points of its own for the field's response): 3.5 min on 16 vCPUs (AMD EPYC).", "r²SCAN+rVV10 finite-difference Γ-point phonons with their ground state (8 atoms, 5×5×5 k-mesh): 2.1 min on 16 vCPUs (Intel Xeon).", "r²SCAN DFPT permittivity and Born charges with their ground state (8 atoms, 5×5×5 k-mesh, further k-points of its own for the field's response): 26 s on 16 vCPUs (AMD EPYC).", "Together these used 98 vCPU-minutes."]}}